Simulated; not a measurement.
{"formula": "Co2Si", "space_group": "Pnma", "property": "dilute substitutional solute", "of": {"solute": "V"}, "method": {"name": "r²SCAN supercell, relaxed in a fixed cell and corrected for its strain", "program": "dft", "known_error": "In pure non-magnetic metals, plain r²SCAN missed 22 measured heats of solution by 0.13 eV on average and up to 0.5, 32 changes of volume by 0.6 Å³ and up to 3.8, with transition metals' the worst, and 18 bindings with a vacancy by 0.07 eV and up to 0.2, and all three heats at saturation were 0.3 to 0.7 eV too high; no compound was checked; no magnet was checked in this functional."}, "notes": ["Those differ slightly, which adds to the error of any difference between the runs, and can by itself fail a check.", "One atom of V took the place of one of Co or Si in a ferromagnetic supercell of 72 atoms that repeats every 9.3 Å, and the atoms were relaxed in the fixed cell. Each of three unlike sites was calculated.", "No site between the atoms was calculated. Each relaxation kept its starting symmetry, so a lower form with less would have been missed. Zero-point motion and the entropy of vibrations are left out.", "An element's sites are numbered in the order in which the structure lists them.", "The remaining notes are on the crystal's structure and ground state.", "r²SCAN puts the magnetic metals Cr, Fe and Co too low in energy beside many of their compounds, so one that has been made can seem unstable, most of all where that element is among its competing phases.", "r²SCAN can give a metal moments that are too large, or that the real one lacks, and can choose the wrong order."], "caution": "The crystal's structure or ground state is in some doubt; see the notes after the results.", "values": {"replaces": "Co", "site": ["Co", "4c", 0.0353, 0.25, 0.2211], "heat_of_solution_from_its_element_eV": -0.27, "chemical_potential_of_the_replaced_atom_for_that_heat_from_its_element_eV": 0.0, "heat_of_solution_at_saturation_eV": 0.63, "change_of_volume_Å3_per_solute_atom": 3.2}, "structure": {"cell": {"a": 4.853, "b": 3.705, "c": 6.966}, "sites": [["Co", "4c", 0.0353, 0.25, 0.2211], ["Co", "4c", 0.1726, 0.25, 0.5633], ["Si", "4c", 0.201, 0.25, 0.8961]], "relaxed_in": "r²SCAN", "starting_structure": "a measured one from the Crystallography Open Database"}, "ground_state": {"method": "r²SCAN", "program": "dft", "energy_above_hull_meV_per_atom": 4, "magnetic_order": "ferromagnetic"}, "notes_on_the_results": {"notes": ["Its heat of solution on Co1 is −0.27 eV, counted from bcc V (space group Im-3m), so dissolving it gives off heat. That is for the growth of the host that favours the solute most, with a chemical potential, counted from the element at 0 K, of 0.00 eV for Co, in equilibrium with solid CoSi from the Materials Project. It would be −0.26 eV on Si and 0.43 eV on Co2, in the growth that favours each. At saturation the heat on Co1 is 0.63 eV, with chemical potentials, counted from the elements at 0 K, of −0.90 eV for V and 0.00 eV for Co, in equilibrium with solid CoSi from the Materials Project and solid Co₂VSi from the Materials Project. The higher that is, the less dissolves.", "Relaxing moves the nearest atoms: 5 Si by 0.11 Å outwards on average; 8 Co by between 0.08 Å inwards and 0.03 Å outwards. By the cell's stress and the host's bulk modulus, each atom of V would swell the crystal by 3.2 Å³, or 31% of a mean atom's volume. The V has next to no moment. It changes the crystal's net moment by −2.66 μB.", "The remaining notes are on the crystal's structure and ground state.", "Learned potentials relaxed some other structures of this formula and put them higher, and DFT didn't calculate them, so one may still be lower."]}, "run_times": {"this_property": ["Choice of a supercell: 2 s on 16 vCPUs (AMD EPYC).", "r²SCAN single point, 7 runs (spin-polarised): from 69 s (12 atoms, 1,152 k-points) to 5.0 min (72 atoms, 24 k-points) on 16 vCPUs (AMD EPYC), summing to 20 min.", "r²SCAN single point, 3 runs (72 atoms, 192 k-points, spin-polarised): 10 to 23 min each on 32 vCPUs, summing to 43 min.", "r²SCAN relaxation in a fixed cell, 6 runs (72 atoms, 24 k-points, spin-polarised): from 3.4 min (4 steps) to 12 min (9 steps) on 16 vCPUs (AMD EPYC), summing to 35 min.", "r²SCAN single point, 2 runs (72 atoms, 24 k-points, spin-polarised): 16 to 20 min each on 16 vCPUs (AMD EPYC).", "Together these used 48 vCPU-hours.", "Its runs, timed or not, include those on the perfect crystal, but not any shared ones behind its elements' energies and its competing phases."]}}